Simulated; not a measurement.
{"formula": "Mn3Pd2Pt3", "space_group": "Cmmm", "property": "Bader charges", "method": {"name": "r²SCAN, with Bader's analysis of the density", "program": "our DFT code", "known_error": "In our tests on over 100 crystals, our DFT code's and VASP's mean charges of an element differed by 0.01 e in the median, and by about 0.3 e at most, in perchlorates, where our DFT code's match a calculation with all the electrons."}, "notes": ["Sites are numbered by element in the order of the structure's list, and are given only where an element's atoms differ by 0.05 e or more.", "A Bader charge is not an oxidation state: in a salt it's usually smaller, and in an alloy it also counts how the atoms share the space.", "Our own script averages the atoms' charges, and gives any maximum of the density on a bond between two like atoms of a non-metal or metalloid to those atoms.", "Electrons between the atoms, as in an electride, count as an atom's unless the density has a maximum there.", "The values leave out spin–orbit coupling.", "The remaining notes are on the crystal's structure and ground state.", "r²SCAN can give a metal moments that are too large, or that the real one lacks, and can choose the wrong order.", "r²SCAN's large moments on Mn made several metals' volumes over 5% too large in our tests."], "values": {"mean_charges_e": {"Mn": 0.96, "Pd": -0.34, "Pt": -0.73}, "charges_of_unlike_sites_e": {"Mn1": 0.92, "Mn2": 0.99, "Pt1": -0.56, "Pt2": -0.82}, "mean_basin_volumes_Å3": {"Mn": 10.5, "Pd": 15.9, "Pt": 18.5}}, "structure": {"cell": {"a": 7.565, "b": 7.903, "c": 3.966}, "sites": [["Mn", "2a", 0, 0, 0], ["Mn", "4j", 0, 0.2641, 0.5], ["Pd", "4e", 0.25, 0.25, 0], ["Pt", "2b", 0.5, 0, 0], ["Pt", "4h", 0.2343, 0, 0.5]], "relaxed_in": "r²SCAN", "starting_structure": "a calculated one from the Open Quantum Materials Database"}, "ground_state": {"method": "r²SCAN", "program": "our DFT code", "energy_above_hull_meV_per_atom": 15, "magnetic_order": "ferrimagnetic"}, "run_times": {"this_property": ["Our DFT code, r²SCAN single point with Bader charges (8 atoms, 800 k-points, spin-polarised): 29 s on 16 vCPUs (AMD EPYC)."]}}